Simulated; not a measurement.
{"formula": "ICl", "space_group": "P2_1/c", "property": "relaxed structure and ground state", "method": {"name": "MS2", "program": "VASP 6.6.1", "in_general": "The crystal is relaxed with density functional theory in VASP, a plane-wave PAW code, using MS2, a meta-GGA functional, with spin. DFT starts from a learned potential's guess (PET-MAD or PET-OMat) where that lies near the starting structure, and from the starting structure too where the guess goes far. A few collinear magnetic orders are tried wherever a moment survives, and the relaxation keeps the starting symmetry unless such an order lowers it. All this is at 0 K, for perfectly ordered crystals, without zero-point energy, spin–orbit coupling, a Hubbard U or long-range dispersion forces. VASP gives the energies, forces and stresses, and our own optimiser moves the atoms and the cell, with the stress corrected for the finite cutoff. In our tests, runs on one structure settled in states up to 0.17 eV per atom apart, and volumes were up to 8% too small."}, "structure": {"cell": {"a": 12.915, "b": 4.562, "c": 11.776, "beta": 113.72}, "sites": [["I", "4e", 0.1817, 0.1468, 0.108], ["I", "4e", 0.2831, 0.566, 0.8614], ["Cl", "4e", 0.0962, 0.1666, 0.3852], ["Cl", "4e", 0.4443, 0.7345, 0.3386]], "relaxed_in": "MS2", "starting_structure": "a measured one from the Crystallography Open Database", "before_relaxation": {"space_group": "P2_1/c", "cell": {"a": 12.357, "b": 4.38, "c": 11.9, "beta": 117.45}, "sites": [["I", "4e", 0.179, 0.134, 0.091], ["I", "4e", 0.297, 0.632, 0.861], ["Cl", "4e", 0.084, 0.152, 0.378], ["Cl", "4e", 0.462, 0.642, 0.342]]}}, "values": {"volume_Å3_per_atom": 39.7, "density_g_per_cm3": 3.4, "formation_energy_eV_per_atom": -0.208, "band_gap_eV": 2.29, "least_direct_gap_eV": 2.39, "magnetic_order": "none"}, "measured": ["Measured at an unlisted temperature: a = 12.357 Å, b = 4.380 Å, c = 11.900 Å and β = 117.45° (Wyckoff, Crystal Structures, volume 1, 1963; COD 9008992). The relaxed volume is 11.1% larger. In the measured cell, the relaxed fractional coordinates put the farthest atom 0.45 Å from its measured place."], "notes_on_the_results": {"notes": ["Relaxed ICl: space group P2_1/c, 16 atoms in the primitive cell, 39.70 Å³ per atom, 3.40 g/cm³", "Neighbours: I1 has 1 Cl at 2.55 Å and 1 I at 2.90 Å (Cl–I–I 179°). I2 has 2 Cl at 2.38 and 2.75 Å and 1 I at 2.90 Å. Cl1 has 2 I at 2.55 and 2.75 Å (101° apart). Cl2 has 1 I at 2.38 Å.", "The strongest bonds, judged by their lengths, form chains, and the shortest contact between those is Cl–Cl at 3.75 Å.", "DFT ends in this structure both from the starting structure and from a learned potential's guess.", "Formation energy: −0.208 eV per atom, from solid I₂ (space group Cmce) and Cl₂ molecules.", "Magnetism: no moments survive from a start with parallel spins.", "Band gap (MS2): 2.29 eV, indirect, from the zone-boundary point k = (0.5, 0, 0) to a point near k = (0.54, 0, −0.43). At their nearest, the two edges' k-points lie 0.24 Å⁻¹ apart. The least direct gap is 2.39 eV, at a point near k = (0.5, 0, −0.28). Here k is in the reciprocal axes of the conventional cell."]}, "run_times": {"this_calculation": ["VASP, MS2 single point, 2 runs (16 atoms, spin-polarised, light settings): 4.0 min (15 k-points) and 4.1 min (12 k-points) on 4 vCPUs (Intel Xeon).", "The learned potential PET-OMat, finite-difference Hessian to precondition DFT's relaxation, 4 runs (16 atoms): 9 to 18 s each on 4 vCPUs, summing to 49 s.", "VASP, MS2 relaxation, 4 runs (16 atoms): from 3.5 min (8 k-points, 3 steps) to 9.1 min (12 k-points, 8 steps) on 16 vCPUs (AMD EPYC), summing to 26 min.", "VASP, MS2 single point with band energies (16 atoms, 18 k-points, bands at 134 k-points): 13 min on 16 vCPUs (AMD EPYC).", "Together these used 11 vCPU-hours."]}}